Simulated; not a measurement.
{"formula": "SrAg2Si2", "space_group": "I4/mmm", "property": "phonon spectrum", "method": {"name": "harmonic phonons by finite displacements in r²SCAN", "program": "The DFT code for the forces and phonopy 4.13 for the interpolation, with our own scripts for the force constants and sums", "known_error": "In our tests on crystals that r²SCAN makes metals without moments, the entropy at 298 K was typically 2% from the measured one and at worst 13% too low (13 crystals), the highest optical frequency at Γ, without any longitudinal shift, typically 4% and at worst 14% (14), and the zone's boundary wasn't tested."}, "notes": ["The force constants are from frozen waves at 10 distinct wavevectors, on a superlattice that is at least 12 Å across.", "The electrons are smeared by 0.15 eV, which weakens any anomaly that comes from the Fermi surface.", "The sums over the modes are given whether or not the crystal survives to each temperature, and leave out anharmonicity, thermal expansion and the electrons' part.", "The k-points can move a metal's low modes far: in our tests a denser mesh raised one by half in one metal, and made a large imaginary one real in another.", "An instability that the Fermi surface causes between the calculated wavevectors could be missed, as could a weak one to a uniform strain.", "The Debye temperature is that of a Debye spectrum with the same mean frequency, and can lie far from the usual one, which rests on the sound waves.", "The dispersion's lines are in the reciprocal axes of the conventional cell, and run from Γ up to the wave that doubles the primitive cell. A point with * is interpolated, which is least sure for the lowest branches, and can make a real mode imaginary.", "Wavevectors q are in the reciprocal axes of the conventional cell."], "values": {"has_imaginary_modes": false, "highest_frequency_cm-1": 409, "optical_frequencies_at_gamma_cm-1": [86, 86, 90, 118, 118, 136, 206, 222, 222, 252, 252, 403], "frequencies_at_zone_boundary_cm-1": {"q = (0, 0, 1)": [68, 68, 85, 85, 99, 103, 107, 107, 118, 230, 243, 243, 246, 246, 397], "q = (1/2, 0, 1/2)": [74, 74, 79, 79, 92, 96, 124, 124, 135, 212, 225, 235, 246, 252, 395], "q = (1/2, 1/2, 0)": [75, 82, 86, 91, 95, 108, 117, 118, 126, 220, 236, 239, 255, 256, 407]}, "dispersion_cm-1": {"(ζ, 0, 0)": {"ζ = 0": [0, 0, 0, 86, 86, 90, 118, 118, 136, 206, 222, 222, 252, 252, 403], "ζ = 1/4*": [47, 53, 76, 82, 87, 90, 122, 122, 128, 205, 222, 224, 249, 256, 405], "ζ = 1/2": [71, 74, 77, 87, 89, 96, 124, 124, 135, 213, 224, 229, 245, 259, 400], "ζ = 3/4*": [66, 72, 83, 90, 95, 98, 113, 124, 124, 226, 239, 240, 242, 247, 398], "ζ = 1": [68, 68, 85, 85, 99, 103, 107, 107, 118, 230, 243, 243, 246, 246, 397]}, "(ζ, ζ, 0)": {"ζ = 0": [0, 0, 0, 86, 86, 90, 118, 118, 136, 206, 222, 222, 252, 252, 403], "ζ = 1/8*": [37, 39, 57, 85, 87, 90, 118, 122, 131, 205, 221, 225, 250, 254, 406], "ζ = 1/4": [65, 70, 84, 84, 90, 90, 118, 125, 127, 206, 224, 231, 248, 256, 409], "ζ = 3/8*": [78, 79, 86, 90, 90, 103, 118, 123, 125, 214, 232, 237, 253, 256, 408], "ζ = 1/2": [75, 82, 86, 91, 95, 108, 117, 118, 126, 220, 236, 239, 255, 256, 407]}, "(0, 0, ζ)": {"ζ = 0": [0, 0, 0, 86, 86, 90, 118, 118, 136, 206, 222, 222, 252, 252, 403], "ζ = 1/4*": [24, 24, 38, 86, 86, 91, 117, 117, 135, 208, 221, 221, 252, 252, 405], "ζ = 1/2": [46, 46, 69, 85, 85, 94, 114, 114, 131, 214, 224, 224, 251, 251, 405], "ζ = 3/4*": [62, 62, 85, 85, 92, 98, 109, 109, 125, 224, 234, 234, 249, 249, 400], "ζ = 1": [68, 68, 85, 85, 99, 103, 107, 107, 118, 230, 243, 243, 246, 246, 397]}}, "density_of_states": {"bin_width_cm-1": 25, "percent_of_modes": [0, 1, 8, 30, 13, 8, 0, 0, 9, 18, 6, 0, 0, 0, 0, 3, 4]}, "mean_frequency_cm-1": 163, "mean_frequency_by_element_cm-1": {"Sr": 121, "Ag": 93, "Si": 254}, "debye_temperature_of_the_mean_frequency_K": 312, "widest_gap_cm-1": 135, "branch_groups": [{"branches": 9, "range_cm-1": [0, 136], "kinetic_energy_percent": {"Ag": 64, "Sr": 32}}, {"branches": 5, "range_cm-1": [204, 260], "kinetic_energy_percent": {"Si": 92}}, {"branches": 1, "range_cm-1": [395, 409], "kinetic_energy_percent": {"Si": 100}}], "zero_point_energy_meV_per_atom": 30.3, "vibrational_free_energy_meV_per_atom": {"50 K": 30, "100 K": 25, "200 K": 4, "298 K": -28, "600 K": -169, "1000 K": -414}, "vibrational_entropy_J_per_K_mol_atoms": {"50 K": 4.4, "100 K": 13.1, "200 K": 26.6, "298 K": 35.6, "600 K": 52.5, "1000 K": 65.1}, "isochoric_heat_capacity_J_per_K_mol_atoms": {"50 K": 8.8, "100 K": 16.4, "200 K": 21.8, "298 K": 23.4, "600 K": 24.5, "1000 K": 24.8}, "isochoric_specific_heat_at_298_K_J_per_g_K": 0.325, "mean_on_site_force_constant_N_per_m": {"Sr": 80, "Ag": 62, "Si": 116}, "rms_displacement_along_one_axis_at_298_K_Å": {"Sr": 0.087, "Ag": 0.101, "Si": 0.087}, "rms_displacement_along_one_axis_at_0_K_Å": {"Sr": 0.041, "Ag": 0.043, "Si": 0.052}, "rms_displacement_by_axis_at_298_K_Å": {"Sr": {"c": 0.092, "perpendicular to c": 0.084}, "Ag": {"c": 0.095, "perpendicular to c": 0.103}, "Si": {"c": 0.083, "perpendicular to c": 0.089}}}, "structure": {"cell": {"a": 4.386, "c": 10.506}, "sites": [["Sr", "2a", 0, 0, 0], ["Ag", "4d", 0, 0.5, 0.25], ["Si", "4e", 0, 0, 0.3891]], "relaxed_in": "r²SCAN", "starting_structure": "a measured one from the Crystallography Open Database"}, "ground_state": {"method": "r²SCAN", "program": "dft", "energy_above_hull_meV_per_atom": 9, "magnetic_order": "none"}, "notes_on_the_results": {"notes": ["The zone's boundary is listed only where a wave doubles the cell. The softest mode there has 95% of its kinetic energy on Ag, and moves the atoms mostly perpendicular to c. Ag moves furthest."]}, "run_times": {"this_property": ["r²SCAN single point (5 atoms, 1,024 k-points): 13 s on 4 vCPUs (AMD EPYC).", "r²SCAN single point, 35 runs: from 10 s (5 atoms, 1,024 k-points) to 2.0 min (20 atoms, 256 k-points) on 16 vCPUs (AMD EPYC), summing to 33 min.", "phonopy, phonon spectrum and thermal properties from given force constants (5 atoms): 2 s on 4 vCPUs (AMD EPYC).", "phonopy, phonon density of states from given force constants (5 atoms): 2 s on 4 vCPUs (AMD EPYC).", "phonopy, phonon dispersion from given force constants (5 atoms): 2 s on 4 vCPUs (AMD EPYC).", "Together these used 8.8 vCPU-hours."]}}